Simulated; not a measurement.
{"material": "amorphous SiO₂/largely crystalline HfO₂ with an oxide layer of 75% Gd and 25% Be", "family": "dipole layers between amorphous silica and largely crystalline hafnia", "design": {"dopant": "Be", "codopant": "Gd", "share": 75}, "added_cations_1e14_per_cm2": {"Be": 1.81, "Gd": 5.44}, "method": "Learned potentials made this structure. NEP89 quenched the two films, and PET-MAD relaxed them, and then, with every mass set to 25 u, melted the middle of the stack at 5000 K, held it at 3200 K for 4.5 ps, cooled it to 1400 K in 9 ps and then to 100 K, and relaxed it. r²SCAN in VASP at 420 eV (PAW, Γ point, dipole correction) then relaxed it for up to 12 steps, towards 0.12 eV/Å. Atoms tagged 0 stayed where the potentials put them, and those tagged 2 moved as one body. A threshold shift is the vacuum step of a blank, which is the same stack with a layer of HfO₂, less this stack's. The learned potential is poor for open 4f shells, so it melted Y in place of Gd, and only the DFT relaxation tells the two apart. There Gd is trivalent, with its 4f electrons held in the core, so their levels are left out of the gap. Our DFT code has no PAW file of Eu, Gd or Yb with 4f in the core, so VASP calculated these cells. The undoped ones are our DFT code's.", "check_against_measurements": "This method missed its check: for six elements, differences between mean shifts were 0.32 V off, where 0.25 was allowed and predicting no change gives 0.44. That supports a large change's direction, and not its size. The other quantities are unchecked. No measured shift was compared for Be. Measured with Gd alone, in other stacks: about −0.35 V from a cap of unknown dose, though +0.11 V without the gate's silicon overlayer (Caraveo-Frescas et al., Applied Physics Letters, 2012).", "limits": "There is no silicon channel, gate metal or fixed charge, and the layer was put at the interface by hand. The potentials have no explicit long-range electrostatics. PET-MAD's energies favour large dipoles more than r²SCAN's do, so it probably exaggerates differences between layers. The slab's free faces can set its gap. The melt's height is fixed by an assumed volume for each oxide, which the added thickness mostly repeats.", "note": "This is one small glass. Its step scatters from glass to glass by 0.6 to 1.2 V, depending on the layer, so only the mean of many is a prediction. A state's shares are of its weight inside VASP's PAW spheres, and another division would give other shares.", "zero_of_the_shifts": "The blank only adds HfO₂ to HfO₂, which should shift nothing, yet its vacuum step lies 0.26 ± 0.05 V from that of the stack with no layer, for an unknown cause. So the zero of these shifts is unsure by about that much, and those from the blank were mostly more negative than the measured ones.", "threshold_shift_of_all_cells_V": {"mean": -0.339, "standard_error": 0.062, "cells": 125, "mean_from_the_stack_with_no_layer": -0.072}, "r2SCAN": {"vacuum_step_hafnia_less_silica_eV": -1.165, "slab_gap_eV": 4.128, "highest_filled_state_shares": {"O": 0.91, "Si": 0.0, "Hf": 0.08, "Gd": 0.01, "Be": 0.0}, "lowest_empty_state_shares": {"O": 0.14, "Si": 0.0, "Hf": 0.85, "Gd": 0.01, "Be": 0.0}, "threshold_shift_V": 0.167, "largest_force_left_eV_per_angstrom": 0.057, "dopants": {"Be": {"effective_coordination_number": 2.98, "oxygen_bond_angstrom": 1.561, "share_of_its_oxygens_on_Si": 0.33, "share_of_its_oxygens_on_Hf": 0.33}, "Gd": {"effective_coordination_number": 5.74, "oxygen_bond_angstrom": 2.328, "share_of_its_oxygens_on_Si": 0.36, "share_of_its_oxygens_on_Hf": 0.64}}, "Si_O_Si_bridges": 44, "oxygens_on_one_Si": 8, "O_O_bonds": 0}, "structure_from_the_learned_potentials": {"cell_angstrom": [10.5, 10.5, 29.0], "elements": "O O Si Si Si Si O Si O O O Si O O O O O O O O Si Si Si Si O O O O O O O Si O O O O O O Si O Si O O O Si Si Si Si O O Si Si Si O O O Si O O O O O O Si Si Si O O O O O O Hf O O O Hf O Hf O O Hf Hf O Hf O O O O Hf O Hf Hf O O O O O O O O O O O O O O O O Hf O O Hf Hf O Hf O O O O Hf Hf Hf O Hf Hf Hf Hf O O O O O O Hf O O O O Hf Hf O O Hf Gd Gd O Be Gd O O O Gd Gd O Gd O O O Be O O O", "tags": "0100001111100111010100100100001000100110110110111110111110110001001100001121112222212221222111221122212121111112122221121212122112112221121121211111111111111111111", "positions_angstrom": [[1.488, 1.186, 6.999], [3.748, 1.445, 9.955], [5.208, 3.607, 6.343], [2.001, 6.512, 8.564], [0.108, 1.765, 7.694], [2.524, 10.424, 6.773], [0.816, 5.503, 11.385], [6.578, 0.936, 12.113], [3.9, 3.495, 11.682], [4.868, 1.172, 12.277], [7.304, 2.385, 12.255], [10.142, 4.735, 7.994], [2.964, 9.984, 8.292], [0.573, 10.13, 10.924], [5.116, 9.471, 9.842], [6.89, 0.178, 13.5], [0.076, 7.246, 5.2], [2.92, 0.511, 14.693], [6.92, 10.474, 6.212], [7.127, 8.191, 10.574], [5.449, 0.636, 6.546], [6.545, 5.991, 6.485], [5.111, 4.536, 11.341], [3.738, 6.014, 6.208], [5.057, 3.62, 7.96], [6.283, 3.871, 10.315], [7.717, 6.801, 5.729], [5.443, 2.107, 5.866], [2.614, 6.814, 5.376], [1.752, 9.341, 5.842], [2.222, 7.156, 10.013], [5.653, 4.68, 9.023], [9.348, 0.839, 7.185], [1.266, 7.563, 7.568], [9.066, 8.916, 12.259], [9.539, 5.99, 7.173], [3.376, 6.123, 7.793], [7.133, 7.614, 13.214], [9.755, 5.229, 10.971], [9.103, 8.836, 6.315], [7.99, 7.727, 11.852], [0.404, 1.72, 9.32], [10.342, 3.314, 7.213], [9.88, 1.767, 11.76], [8.869, 2.744, 12.537], [9.23, 7.217, 6.129], [3.594, 1.949, 11.473], [8.52, 3.617, 15.337], [4.616, 5.468, 10.074], [9.395, 4.62, 9.472], [0.622, 1.249, 10.87], [4.172, 0.146, 9.171], [1.921, 6.735, 11.573], [9.154, 4.227, 12.072], [8.898, 6.559, 11.242], [1.055, 7.943, 12.279], [0.17, 9.263, 12.236], [7.96, 9.428, 8.409], [1.999, 1.687, 11.699], [7.082, 0.325, 10.699], [6.523, 4.466, 5.917], [3.907, 4.44, 5.78], [3.986, 0.092, 6.026], [6.805, 9.515, 9.728], [1.427, 7.761, 5.951], [8.323, 10.082, 6.983], [5.679, 5.075, 12.744], [3.233, 6.575, 12.471], [5.176, 6.732, 6.018], [1.083, 5.178, 8.604], [6.45, 5.825, 8.136], [5.37, 0.556, 8.165], [7.404, 6.012, 19.593], [7.349, 4.604, 14.817], [7.43, 4.139, 21.978], [9.326, 5.107, 20.221], [4.072, 1.155, 19.072], [9.696, 4.504, 15.979], [7.431, 7.92, 23.357], [0.436, 6.673, 21.775], [3.931, 4.144, 21.987], [5.681, 5.255, 22.261], [3.929, 7.922, 23.363], [7.952, 8.391, 16.71], [5.681, 0.011, 22.269], [0.431, 4.144, 21.987], [9.18, 1.374, 23.75], [0.461, 4.886, 18.332], [2.18, 1.378, 23.757], [3.93, 2.674, 23.381], [5.681, 1.376, 23.747], [1.156, 9.476, 18.686], [7.754, 8.995, 18.554], [5.713, 5.076, 20.205], [2.181, 9.071, 23.794], [2.181, 3.823, 23.8], [5.018, 9.179, 15.059], [1.501, 10.329, 16.897], [9.177, 3.819, 23.799], [0.434, 9.398, 21.977], [3.923, 1.425, 21.794], [7.835, 2.697, 16.517], [2.179, 6.628, 23.74], [7.261, 0.367, 18.172], [7.429, 1.421, 21.792], [9.002, 7.372, 19.142], [10.089, 7.708, 15.061], [5.017, 2.951, 18.717], [0.209, 10.144, 13.589], [3.842, 4.43, 19.427], [2.48, 2.759, 19.563], [3.919, 6.674, 21.777], [8.868, 1.238, 17.565], [0.433, 7.921, 23.362], [5.683, 9.067, 23.789], [2.181, 0.017, 22.275], [7.431, 9.394, 21.971], [4.302, 0.761, 17.126], [9.689, 10.002, 18.834], [3.929, 9.398, 21.977], [1.215, 4.178, 16.569], [0.431, 2.674, 23.382], [0.637, 3.422, 19.858], [9.182, 6.624, 23.729], [0.476, 6.576, 19.62], [9.181, 5.254, 22.261], [2.18, 5.261, 22.266], [4.092, 8.231, 19.829], [7.391, 5.461, 17.728], [5.684, 3.82, 23.8], [9.48, 0.355, 15.906], [3.986, 6.409, 18.929], [5.679, 6.627, 23.728], [0.432, 1.426, 21.794], [7.431, 2.672, 23.378], [1.947, 8.023, 20.036], [2.365, 0.102, 19.864], [9.18, 9.064, 23.787], [1.962, 5.163, 20.235], [0.943, 0.69, 15.153], [9.182, 0.011, 22.27], [5.138, 10.21, 19.986], [7.429, 6.667, 21.773], [3.424, 9.63, 16.145], [3.212, 6.613, 16.888], [8.526, 9.198, 14.628], [5.333, 3.124, 14.779], [1.092, 7.317, 15.105], [5.808, 4.209, 16.683], [10.154, 2.308, 18.634], [6.301, 7.81, 19.391], [0.74, 7.56, 17.86], [5.106, 1.018, 14.718], [9.326, 6.603, 16.798], [2.441, 8.082, 15.3], [4.925, 7.154, 13.843], [3.474, 8.736, 17.982], [1.129, 2.559, 15.518], [4.893, 6.012, 15.671], [6.111, 4.179, 13.957], [9.086, 2.647, 14.142], [1.445, 5.854, 15.652], [3.13, 4.436, 17.414]]}, "structure_after_r2SCAN": {"cell_angstrom": [10.5, 10.5, 29.0], "elements": "O O Si Si Si Si O Si O O O Si O O O O O O O O Si Si Si Si O O O O O O O Si O O O O O O Si O Si O O O Si Si Si Si O O Si Si Si O O O Si O O O O O O Si Si Si O O O O O O Hf O O O Hf O Hf O O Hf Hf O Hf O O O O Hf O Hf Hf O O O O O O O O O O O O O O O O Hf O O Hf Hf O Hf O O O O Hf Hf Hf O Hf Hf Hf Hf O O O O O O Hf O O O O Hf Hf O O Hf Gd Gd O Be Gd O O O Gd Gd O Gd O O O Be O O O", "tags": "0100001111100111010100100100001000100110110110111110111110110001001100001121112222212221222111221122212121111112122221121212122112112221121121211111111111111111111", "positions_angstrom": [[1.488, 1.186, 6.999], [3.702, 1.442, 9.92], [5.208, 3.607, 6.343], [2.001, 6.512, 8.564], [0.108, 1.765, 7.694], [2.524, 10.424, 6.773], [0.738, 5.388, 11.335], [6.465, 0.81, 12.093], [3.858, 3.411, 11.639], [4.76, 1.033, 12.225], [7.183, 2.265, 12.192], [10.142, 4.735, 7.994], [2.964, 9.984, 8.292], [0.555, 10.0, 10.846], [5.084, 9.437, 9.817], [6.76, 0.02, 13.462], [0.076, 7.246, 5.2], [2.783, 0.178, 14.59], [6.92, 10.474, 6.212], [7.066, 8.045, 10.425], [5.449, 0.636, 6.546], [6.545, 5.991, 6.485], [5.07, 4.448, 11.312], [3.738, 6.014, 6.208], [5.057, 3.62, 7.96], [6.279, 3.839, 10.292], [7.717, 6.801, 5.729], [5.443, 2.107, 5.866], [2.614, 6.814, 5.376], [1.752, 9.341, 5.842], [2.192, 7.114, 10.026], [5.653, 4.68, 9.023], [9.348, 0.839, 7.185], [1.266, 7.563, 7.568], [8.986, 8.759, 12.085], [9.539, 5.99, 7.173], [3.376, 6.123, 7.793], [7.019, 7.499, 13.076], [9.685, 5.074, 10.955], [9.103, 8.836, 6.315], [7.892, 7.579, 11.724], [0.396, 1.678, 9.307], [10.342, 3.314, 7.213], [9.752, 1.555, 11.659], [8.769, 2.545, 12.453], [9.23, 7.217, 6.129], [3.515, 1.873, 11.455], [8.337, 3.232, 15.256], [4.596, 5.432, 10.076], [9.366, 4.528, 9.432], [0.563, 1.124, 10.827], [4.172, 0.146, 9.171], [1.841, 6.603, 11.544], [9.146, 4.025, 12.041], [8.766, 6.356, 11.207], [0.976, 7.805, 12.24], [0.083, 9.114, 12.126], [7.96, 9.428, 8.409], [1.921, 1.591, 11.669], [7.046, 0.199, 10.709], [6.523, 4.466, 5.917], [3.907, 4.44, 5.78], [3.986, 0.092, 6.026], [6.778, 9.442, 9.688], [1.427, 7.761, 5.951], [8.323, 10.082, 6.983], [5.632, 4.949, 12.724], [3.134, 6.368, 12.435], [5.176, 6.732, 6.018], [1.083, 5.178, 8.604], [6.45, 5.825, 8.136], [5.37, 0.556, 8.165], [7.21, 5.632, 19.417], [7.255, 4.317, 14.748], [7.22, 3.686, 21.76], [9.148, 4.676, 20.012], [3.844, 0.786, 18.988], [9.548, 4.032, 15.934], [7.221, 7.466, 23.139], [0.225, 6.22, 21.557], [3.72, 3.691, 21.769], [5.471, 4.802, 22.043], [3.719, 7.469, 23.144], [7.788, 8.019, 16.538], [5.471, -0.442, 22.051], [0.22, 3.69, 21.769], [8.97, 0.92, 23.532], [0.331, 4.552, 18.129], [1.969, 0.925, 23.539], [3.72, 2.221, 23.163], [5.471, 0.922, 23.529], [0.948, 9.109, 18.523], [7.559, 8.596, 18.379], [5.525, 4.678, 19.994], [1.971, 8.618, 23.576], [1.97, 3.37, 23.582], [4.912, 8.923, 15.024], [1.35, 10.021, 16.796], [8.967, 3.366, 23.581], [0.223, 8.944, 21.759], [3.713, 0.972, 21.576], [7.579, 2.276, 16.358], [1.969, 6.175, 23.522], [7.03, -0.062, 17.974], [7.219, 0.968, 21.574], [8.809, 6.98, 18.983], [9.943, 7.424, 14.86], [4.796, 2.546, 18.654], [0.083, 9.971, 13.487], [3.623, 4.047, 19.268], [2.243, 2.376, 19.368], [3.708, 6.22, 21.558], [8.637, 0.862, 17.45], [0.222, 7.468, 23.144], [5.472, 8.614, 23.571], [1.97, -0.436, 22.057], [7.22, 8.94, 21.753], [4.084, 0.458, 17.03], [9.472, 9.638, 18.682], [3.719, 8.945, 21.759], [1.078, 3.85, 16.357], [0.22, 2.221, 23.164], [0.406, 3.08, 19.646], [8.972, 6.17, 23.511], [0.281, 6.201, 19.425], [8.97, 4.801, 22.043], [1.97, 4.808, 22.048], [3.88, 7.837, 19.674], [7.244, 5.076, 17.565], [5.474, 3.367, 23.582], [9.372, 0.086, 15.82], [3.796, 6.025, 18.786], [5.469, 6.173, 23.51], [0.222, 0.972, 21.576], [7.22, 2.219, 23.16], [1.744, 7.618, 19.854], [2.156, -0.319, 19.746], [8.969, 8.611, 23.569], [1.761, 4.774, 20.044], [0.823, 0.418, 15.064], [8.972, -0.442, 22.052], [4.944, 9.805, 19.832], [7.219, 6.214, 21.555], [3.263, 9.313, 16.039], [3.013, 6.293, 16.745], [8.374, 8.956, 14.515], [5.161, 2.929, 14.643], [0.933, 7.033, 14.916], [5.581, 3.904, 16.614], [9.922, 1.962, 18.453], [6.115, 7.406, 19.194], [0.531, 7.239, 17.689], [4.969, 0.79, 14.73], [9.174, 6.217, 16.582], [2.28, 7.796, 15.152], [4.824, 6.98, 13.775], [3.276, 8.389, 17.853], [1.103, 2.29, 15.246], [4.767, 5.749, 15.58], [5.993, 3.992, 13.897], [8.953, 2.325, 14.044], [1.213, 5.548, 15.48], [2.988, 4.063, 17.235]]}, "run_times": ["melt and quench of 2 cells with the learned potential PET-MAD, 64 runs (163 atoms): 2,070 to 7,181 s each on 4 vCPUs (AMD EPYC, Intel Xeon).", "r²SCAN relaxation in VASP, 127 runs (163 atoms): 736 to 7,932 s each on 16 vCPUs (AMD EPYC, Intel Xeon).", "HSE06 single point in VASP, 4 runs (163 atoms): 1,262 to 3,246 s each on 16 vCPUs (AMD EPYC)."]}